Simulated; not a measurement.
{"step": "SiHBr* → SiH* + Br*", "face": "TiSi(210)", "about": "Part of a network of reactions for the thermal atomic layer deposition of TiSi on itself. The slab was cut from the crystal at rev-vdW-DF2's lattice (a = 6.520, b = 3.632, c = 4.994 Å), and is 8.2 Å thick, with its lowest 56% of atoms held and Si outermost. In rev-vdW-DF2 it had the lowest surface energy of 38 endings of 9 low-index faces that aren't polar, each in its smallest cell, at chemical potentials midway between those of the film's equilibria with its two neighbouring solids. In rev-vdW-DF2's tests of this slab with Cl, CO and an adatom, a finer k-mesh than the energies' moved an energy of adsorption by up to 0.005 eV (0.3%), a wider cell (where the site was the same) by 0.006 eV (0.4%), and more held layers by 0.03 eV (1.6%), where the percentages are of those energies' mean size.", "method": "Plane-wave PAW DFT in our DFT code. rev-vdW-DF2 made the structures and vibrations, from starts that learned potentials proposed, and r²SCAN+rVV10, optB88-vdW and RPBE are single points on those structures. optB88-vdW is close kin to rev-vdW-DF2, so their agreement shows little, and RPBE has no dispersion, so it binds large fragments too weakly. A star marks what is adsorbed. Each fragment is alone in its cell on a clean face, where a film that grows is crowded and rough. Energies are electronic, with no zero-point energy unless they say so. The slab is Ti32Si32, with its lowest 36 atoms held, in a cell of 0.97 nm² by 25 Å, with a dipole correction. Its k-mesh is 2×2 shifted for structures and 3×3 shifted for energies, which are extrapolated from a Gaussian smearing of 0.2 eV. Each energy had a search for lower electronic states. rev-vdW-DF2's also tested for a magnet, and the other methods have spin only where it found one. Wavenumbers are with the slab held still, so by the reduced mass the stretch of a bond to one of its atoms is too low, by up to about half where that atom is much the lighter. Reactants and products are each at their lowest found, and apart, from runs that aren't among those timed here. Atoms count as bonded within 1.22 times the sum of their covalent radii plus 0.1 Å, and hollows of different stacking aren't told apart.", "search": "The learned potential PET-MAD began 18 scans and 40 guesses with the bonds half made, and refined the lowest, which it also tried at 24 other places. Another learned potential climbed from 32 copies of the lowest tops. DFT tried 4 of the lowest paths, and a lower one may exist. Moves between sites and conformers are taken to be faster than the step. One calculator jumped between all these structures, which is the likely cause of any warning on its trajectory's energy.", "known_errors": ["Against 15 barriers of small molecules on Ru, Rh, Ir and NiAl, derived from measurements (three are those of functionals that match molecular beams, one of them RPBE), the mean absolute error was 0.41 eV (46% of the mean size) in rev-vdW-DF2, 0.50 (55%) in r²SCAN+rVV10, 0.35 (39%) in optB88-vdW and 0.16 (18%) in RPBE. On average rev-vdW-DF2 put the 7 from the gas 0.56 eV (77%) too low, the 5 splittings on the surface 0.29 eV (31%) too low and the 3 recombinations 0.28 eV (22%) too high. In rev-vdW-DF2, 29 differences between them of over 0.2 eV (0.87 on average) were 58% off, and 86% had the right sign. So rev-vdW-DF2 missed our pass mark (0.2 eV and 25%, with differences under 50% off and 85% right in sign). RPBE met it. Trends between faces are barely tested. No measured case had a halogen, a precursor or a large ligand, or was on Mo or a silicide.", "A random 162 steps were searched again on PET-MAD alone, about three times as hard and from another seed. In rev-vdW-DF2 its top was over 0.1 eV lower (about 14% of a typical barrier) in 24, and that much higher in 11. Only 10 of the lower ones were converged saddles that lead to the products, and those were at most 0.5 eV lower.", "As a test of the program alone, VASP made r²SCAN+rVV10 single points on the same structures for 1099 steps of smaller fragments without spin. Its barriers differed from our DFT code's by a mean 0.004 eV (0.6% of their mean size), and by at most 0.03."], "outcome": "The top is a saddle that was converged on DFT's forces, with a negative curvature along its mode. DFT relaxations from its two sides gave the structures before and after it. Those could stop at 0.05 eV/Å, so either may be a shelf and no true minimum.", "top_above_the_reactants_eV": {"rev-vdW-DF2": 0.18, "r²SCAN+rVV10": 0.23, "optB88-vdW": 0.14, "RPBE": 0.18, "range": "0.09 eV, 49% of their mean size (0.09 eV without RPBE)"}, "reaction_energy_eV": {"rev-vdW-DF2": 0.06, "r²SCAN+rVV10": 0.04, "optB88-vdW": -0.02, "RPBE": -0.03, "range": "0.09 eV, of values near zero (0.08 eV without RPBE)", "signs": "too near zero to tell"}, "rates": {"about": "By transition-state theory, at kT/h over the highest in free energy of the top and the two sides, with no tunnelling, diffusion or count of equivalent paths. Where two fragments meet, a constant is per site, and is to be multiplied by both coverages. The adsorbate's atoms vibrate harmonically on a rigid slab, with imaginary modes and those under 50 cm⁻¹ raised to that, which understates the entropy of what is loosely bound.", "°C": [200, 300, 400], "forward": {"rev-vdW-DF2_zero_point_change_to_the_top_eV": -0.03, "rev-vdW-DF2_prefactor_over_the_top_at_300_°C_per_s": "5.2e+12", "log10_rate_constant_per_s": {"rev-vdW-DF2": [11.1, 11.4, 11.6], "r²SCAN+rVV10": [10.5, 11.0, 11.2], "optB88-vdW": [11.5, 11.7, 11.9], "RPBE": [11.1, 11.4, 11.6], "range": [1.0, 0.7, 0.7], "range_without_RPBE": [1.0, 0.7, 0.7]}}, "backward": {"rev-vdW-DF2_zero_point_change_to_the_top_eV": -0.02, "rev-vdW-DF2_prefactor_over_the_top_at_300_°C_per_s": "2.8e+12", "log10_rate_constant_per_s": {"rev-vdW-DF2": [11.3, 11.5, 11.7], "r²SCAN+rVV10": [10.6, 11.0, 11.2], "optB88-vdW": [10.9, 11.2, 11.4], "RPBE": [10.4, 10.8, 11.0], "range": [0.9, 0.7, 0.7], "range_without_RPBE": [0.7, 0.5, 0.5]}}}, "in_rev-vdW-DF2": {"apart": {"SiHBr*": "Si to 1 Si and 2 Ti; H to 1 Ti; Br to 1 Ti", "Br*": "Br to 1 Ti", "SiH*": "Si to 1 Si and 2 Ti; H to 1 Ti"}, "along_the_path": {"before": {"eV_against_the_top_on_the_structures_mesh": -0.03, "parting_Si1–Br3_Å": 2.5, "bonded": "Si to 2 Si and 2 Ti; Br to 1 Ti"}, "top": {"eV_against_the_top_on_the_structures_mesh": 0.0, "parting_Si1–Br3_Å": 2.94, "bonded": "Si to 2 Si and 2 Ti; H to 1 Ti; Br to 1 Ti"}, "after": {"eV_against_the_top_on_the_structures_mesh": -0.03, "parting_Si1–Br3_Å": 3.61, "bonded": "Si to 1 Si and 2 Ti; H to 1 Ti; Br to 1 Ti"}}, "at_the_top": {"bonds_to_the_slab_Å": {"Si1–Ti(s)": [2.47, 2.81], "Si1–Si(s)": [2.7, 2.83], "H2–Ti(s)": [2.07], "Br3–Ti(s)": [2.52]}, "own_bonds_Å": {"Si1–H2": 1.58}, "bader_charge_e": -0.71, "bader_charges_e": {"Si1": 0.48, "H2": -0.64, "Br3": -0.55}, "work_function_eV": {"clean": 4.59, "with_it": 4.92}, "d_band_centre_of_the_bonded_atoms_when_clean_eV": 1.03, "largest_move_of_a_slab_atom_Å": 0.27, "wavenumbers_cm-1": "45i 51 80 156 173 237 483 721 1687", "structure_Å": "Si1 0.00 0.00 1.37; H2 -0.42 -1.51 1.56; Br3 -2.42 1.42 2.25; Si(s) -1.80 -0.23 -0.79; Ti(s) 0.54 0.94 -0.84; Ti(s) -0.11 -2.22 -0.35; Si(s) 2.09 -0.98 -0.03; Ti(s) -2.38 2.17 -0.15"}}, "run_times": ["a search for a fragment's poses with the learned potential PET-MAD (67 atoms): 121 s on 16 vCPUs (Intel Xeon).", "a search for a step's saddles with the learned potential PET-MAD (67 atoms): 315 s on 16 vCPUs (AMD EPYC).", "rev-vdW-DF2 search for a saddle and its ends in our DFT code, with the learned potential PET-MAD choosing the steps, 2 runs (67 atoms): 165 to 1,375 s each on 16 vCPUs (AMD EPYC, Intel Xeon).", "rev-vdW-DF2 relaxation of a slab in our DFT code (64 atoms): 52 s on 16 vCPUs (Intel Xeon).", "rev-vdW-DF2 single point on a slab in our DFT code, with a search for lower electronic states, 3 runs (64 to 67 atoms): 60 to 597 s each on 16 vCPUs (AMD EPYC, Intel Xeon).", "r²SCAN+rVV10 single point on a slab in our DFT code, with a search for lower electronic states, 2 runs (64 to 67 atoms): 122 to 346 s each on 16 vCPUs (AMD EPYC, Intel Xeon).", "optB88-vdW single point on a slab in our DFT code, with a search for lower electronic states, 2 runs (64 to 67 atoms): 72 to 91 s each on 16 vCPUs (Intel Xeon).", "RPBE single point on a slab in our DFT code, with a search for lower electronic states, 2 runs (64 to 67 atoms): 32 to 48 s each on 16 vCPUs (Intel Xeon).", "searches for saddles and their ends with a learned potential, and not DFT (67 atoms): 20 s on one shared H100.", "rev-vdW-DF2 force constants of an adsorbate by finite differences in our DFT code (67 atoms): 171 s on 16 vCPUs (AMD EPYC)."]}